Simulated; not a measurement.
{"formula": "C3H9ClOPdS", "space_group": "P2_1/c", "property": "spin–orbit splittings at the band edges", "method": {"name": "r²SCAN with spin–orbit coupling", "program": "dft", "known_error": "In our tests on 11 semiconductors with no atom heavier than tellurium, r²SCAN's split-off energies were typically 5% under the measured ones (in Carrier and Wei, arXiv:cond-mat/0403409), while its gaps are usually too narrow, and its spin splittings have had only one test against measurement (Sakano et al., arXiv:1205.3005)."}, "notes": ["The bands, and so the gap, were made self-consistent with spin–orbit coupling, with no atom moved.", "The crystal has an inversion, which with time reversal keeps every level twofold, so no band's spins are split.", "Coordinates of k are in the reciprocal axes of the conventional cell.", "The remaining notes are on the crystal's structure and ground state.", "In a crystal of molecules, the gap in r²SCAN+rVV10 was typically 35 to 45% narrower than by G₀W₀ in our tests."], "structure": {"cell": {"a": 8.941, "b": 7.394, "c": 11.311, "beta": 117.02}, "sites": [["Pd", "4e", 0.0498, 0.2083, 0.0895], ["H", "4e", 0.0431, 0.5969, 0.7628], ["H", "4e", 0.0579, 0.0341, 0.4014], ["H", "4e", 0.2143, 0.6316, 0.9247], ["H", "4e", 0.2193, 0.6551, 0.1688], ["H", "4e", 0.2095, 0.5734, 0.3146], ["H", "4e", 0.3116, 0.242, 0.4116], ["H", "4e", 0.4094, 0.6175, 0.3171], ["H", "4e", 0.4103, 0.0946, 0.3414], ["H", "4e", 0.4889, 0.6981, 0.5805], ["C", "4e", 0.0814, 0.598, 0.8695], ["C", "4e", 0.2803, 0.572, 0.2577], ["C", "4e", 0.3909, 0.2346, 0.3617], ["O", "4e", 0.4026, 0.1517, 0.6432], ["S", "4e", 0.2898, 0.152, 0.7064], ["Cl", "4e", 0.1986, 0.5385, 0.5378]], "relaxed_in": "r²SCAN+rVV10", "starting_structure": "a measured one from the Crystallography Open Database"}, "values": {"r²SCAN_gap_without_the_coupling_eV": 3.0, "r²SCAN_gap_with_the_coupling_eV": 2.98, "valence_top_at": "near k = (0.54, 0, −0.21)", "conduction_bottom_at": "zone-boundary point k = (0.5, 0, 0)", "valence_spin_splitting_meV": 0, "valence_spin_splitting_coefficient_α_eV_Å": 0, "conduction_spin_splitting_meV": 0, "conduction_spin_splitting_coefficient_α_eV_Å": 0}, "ground_state": {"method": "r²SCAN+rVV10", "program": "dft", "energy_above_hull_meV_per_atom": 192, "magnetic_order": "none"}, "notes_on_the_results": {"notes": ["Without the coupling, neither edge is a threefold level that lies clear of the other bands, so no split-off energy is given."]}, "run_times": {"this_property": ["r²SCAN single point, 2 runs (64 atoms): 11 s (18 k-points) and 30 s (72 k-points) on 16 vCPUs (Intel Xeon).", "r²SCAN single point with band energies, 3 runs (64 atoms, 18 k-points): from 20 s (bands at 17 k-points) to 46 s (bands at 46 k-points) on 16 vCPUs (Intel Xeon), summing to 92 s.", "r²SCAN+SOC single point with band energies (64 atoms, 18 k-points, with a search for the band edges over many further k-points): 51 s on 16 vCPUs (Intel Xeon).", "Together these used 49 vCPU-minutes."]}}